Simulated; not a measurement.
{"formula": "TiCl3", "space_group": "P-1", "property": "magnetic ordering temperature, exchange couplings and magnons", "method": {"name": "r²SCAN+U+rVV10 (U = 1.4 eV on Ti) fit to collinear orders' energies, with a classical Monte Carlo", "program": "The DFT code and UppASD 6.0.2", "known_error": "On oxides and fluorides with a U it was mostly too low, and came within a quarter of the measured ordering temperature for 7 of 9 in our first test but only 1 of 11 in a second, where it gave 0.1 to 2 times the measured one, and it was far too high for a ferromagnetic iodide."}, "notes": ["The couplings are from the energies of collinear orders, with the relaxed crystal held. 14 runs were made, in cells of up to 32 atoms. The k-meshes have 12 to 24 points.", "The magnons are from linear spin-wave theory without anisotropy.", "The Curie–Weiss temperature is much rougher than an ordering temperature, and can have the wrong sign where couplings compete.", "A coupling's neighbours are the number of such pairs that an atom of its first site has, on average.", "With the same couplings, quantum spins S would have mean-field and Curie–Weiss temperatures (S + 1)/S times as large as these classical ones.", "With a U the couplings and magnons may still be too strong. Classical spins order too low, which can hide that in the temperature.", "The remaining notes are on the crystal's structure and ground state.", "In our tests on five chlorides and bromides, the gap in r²SCAN with a U was up to 1.5 eV too narrow.", "r²SCAN+U+rVV10 can choose the wrong magnetic order, or give one to a crystal that really has none.", "A U can give moments to a compound with one d electron that really has none, as it does the metal SrVO₃, and VO₂, whose ions really pair.", "With a U, an order of the d orbitals can distort a crystal far more than it really does."], "values": {"neel_temperature_K": 5.5, "mean_field_temperature_K": 37, "curie_weiss_temperature_K": -24, "model_keeps_the_order": true, "magnon_bandwidth_meV": 13, "fastest_magnon_speed_km_per_s": 4.0, "slowest_magnon_speed_km_per_s": 1.2, "mean_spins_with_what_they_induce_μB": {"Ti": 1.0}, "chief_couplings": [{"pair": "Ti–Ti", "distance_Å": 3.49, "neighbours": 1, "spins": "opposed", "J_meV": -8.5}, {"pair": "Ti–Ti", "distance_Å": 3.61, "neighbours": 2, "spins": "parallel", "J_meV": 0.7}, {"pair": "Ti–Ti", "distance_Å": 5.82, "neighbours": 1, "spins": "parallel", "J_meV": 0.06}, {"pair": "Ti–Ti", "distance_Å": 6.11, "neighbours": 2, "spins": "parallel", "J_meV": 0.1}, {"pair": "Ti–Ti", "distance_Å": 6.22, "neighbours": 4, "spins": "opposed", "J_meV": 0.13}]}, "structure": {"cell": {"a": 6.107, "b": 6.223, "c": 6.787, "alpha": 63.44, "beta": 63.83, "gamma": 60.64}, "sites": [["Ti", "2i", 0.1608, 0.178, 0.0005], ["Cl", "2i", 0.0631, 0.7744, 0.2369], ["Cl", "2i", 0.23, 0.5798, 0.7581], ["Cl", "2i", 0.4172, 0.0686, 0.2365]], "relaxed_in": "r²SCAN+U+rVV10 (U = 1.4 eV on Ti)", "starting_structure": "a measured one from the Crystallography Open Database"}, "ground_state": {"method": "r²SCAN+U+rVV10", "program": "dft", "energy_above_hull_meV_per_atom": 0, "magnetic_order": "antiferromagnetic"}, "notes_on_the_results": {"notes": ["They are fitted to E = −Σ J e·e over pairs of unit vectors, so a positive J favours parallel spins. There are 7 couplings, out to 6.2 Å, which take in those of longer bonds. The fit misses the energies by 0.01 meV per spin, where those energies span 10 meV per spin.", "All of one atom's couplings add up to: Ti +9.69 meV. In such a sum each counts as positive where it favours this order. In the model, parallel spins lie 8.0 meV per spin above this order, with the structure held.", "In the model this order is stable against every small turn, so no spiral, canting or other order lies lower.", "The remaining notes are on the crystal's structure and ground state.", "The crystal's relaxation began in space group R-3 with 8 atoms in the primitive cell, and didn't keep that symmetry."]}, "run_times": {"this_property": ["r²SCAN+U+rVV10 single point, 14 runs (spin-polarised): from 3 s (16 atoms, 24 k-points) to 31 s (32 atoms, 12 k-points) on 16 vCPUs, summing to 4.3 min.", "UppASD, classical Heisenberg Monte Carlo temperature scan with the model's ground state and spin waves (4 spins and 20 couplings per cell, supercells of some thousands of spins): 16 s on 16 vCPUs (Intel Xeon).", "Together these used 73 vCPU-minutes."]}}